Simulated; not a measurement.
{"formula": "KNbOI4", "space_group": "C2", "property": "orbital make-up of the electronic states", "method": {"name": "r²SCAN+rVV10, with Löwdin's projections of the states", "program": "our DFT code", "known_error": "In our tests on 61 crystals, our DFT code and VASP agreed within 0.05 eV on a centre and 1 point on a share nine times in ten, but another choice of orbitals often changes a share by 10 to 60% of itself, and typically moves a centre by 0.1 eV, or by 0.3 for an early metal's d and 0.7 for a metal's p."}, "notes": ["Our DFT code projects the states on free atoms' orbitals, made orthogonal by Löwdin's method, and our own script averages over energy, so counts and shares are approximate.", "A shell's centre is the mean energy of the middle 80% of its filled states, over all its element's atoms, and its marks are the means around their 10% and 90% points. Its count includes its share of the bonds, so a formally empty shell has one too.", "What a shell has below the lowest energy that is counted, as in the 2s bands of N, O and F, is left out, so its count can be short.", "Energies are from the valence-band top, and states are counted down to −12 eV, or −17 for K 3p. A shell may have gaps between its marks, so its centre is a mean and needn't be a level. Weight in a distant band can pull a mark far out, and the centre too.", "The shares of the highest filled and the lowest empty state are means over any states that are degenerate with them. Those within 0.3 eV can differ, since a flatter band nearby can outweigh that state.", "The rest of the states lies in shells that aren't named, such as most elements' outer s, or in no orbital, as between the atoms. Most metals' empty p shells aren't projected on, so their neighbours' counts and shares take in part of that weight.", "These states are calculated without spin–orbit coupling, which would split I 5p."], "caution": "The crystal's structure or ground state is in some doubt; see the notes after the results.", "structure": {"cell": {"a": 14.484, "b": 4.079, "c": 8.121, "beta": 106.6}, "sites": [["K", "2a", 0, 0, 0], ["Nb", "2b", 0, 0.5727, 0.5], ["O", "2b", 0, 0.004, 0.5], ["I", "4c", 0.1411, 0.4973, 0.332], ["I", "4c", 0.1442, 0.4984, 0.8108]], "relaxed_in": "r²SCAN+rVV10", "starting_structure": "a calculated one, made by putting other elements into a structure from the Materials Project or the Crystallography Open Database and relaxing it with the learned potential PET-OMat"}, "values": {"filled_shells": {"K 3p": {"electrons_per_atom": 6.0, "centre_eV": -13.13, "lower_mark_eV": -13.2, "upper_mark_eV": -12.9}, "Nb 4d": {"electrons_per_atom": 3.3, "centre_eV": -3.54, "lower_mark_eV": -6.5, "upper_mark_eV": -1.6}, "O 2p": {"electrons_per_atom": 4.6, "centre_eV": -4.26, "lower_mark_eV": -5.7, "upper_mark_eV": -2.3}, "I 5p": {"electrons_per_atom": 5.3, "centre_eV": -1.64, "lower_mark_eV": -3.2, "upper_mark_eV": -0.5}}, "shares_within_0.3_eV_of_the_valence_band_top_percent": {"I 5p": 98, "Nb 4d": 1, "the rest": 1}, "shares_within_0.3_eV_of_the_conduction_band_bottom_percent": {"Nb 4d": 72, "I 5p": 24, "the rest": 4}, "shares_of_the_highest_filled_state_percent": {"I 5p": 99}, "shares_of_the_lowest_empty_state_percent": {"Nb 4d": 77, "I 5p": 17, "the rest": 6}}, "ground_state": {"method": "r²SCAN+rVV10", "program": "our DFT code", "energy_above_hull_meV_per_atom": 11, "magnetic_order": "none"}, "notes_on_the_results": {"notes": ["The highest energy at which K 3p holds most of the states is −13.02 eV, and the next band begins 0.50 eV above that.", "The remaining notes are on the crystal's structure and ground state.", "At its size, the gap in r²SCAN+rVV10 is typically 20 to 40% too narrow, by our tests, and can be under half the real one."]}, "run_times": {"this_property": ["Our DFT code, r²SCAN+rVV10 single point with density of states (7 atoms, 256 k-points, 1,372-point k-mesh for the density of states): 79 s on 16 vCPUs (Intel Xeon)."]}}